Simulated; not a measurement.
{"formula": "Tl2PuSnS4", "space_group": "P2/m", "property": "Mössbauer parameters", "of": {"nucleus": "119Sn"}, "method": {"name": "r²SCAN+rVV10", "program": "dft", "known_error": "In our tests its isomer shifts missed 27 measured ones by 0.12 mm/s on average, and its splittings were typically a quarter off, and too large for tin(II)."}, "notes": ["The parameters are for atoms at rest. Velocities are for the γ ray of 23.87 keV. The splitting has the sign of eQVzz, for the excited level's tabulated quadrupole moment Q of −132 mb (Stone, IAEA, INDC(NDS)-0833, 2021).", "The hyperfine field rests on the calculated magnetic order, leaves out its orbital and dipolar parts, and isn't given as a value. At Sb in Pd₂MnSb it was 15% too large (Phys. Rev. C 13, OSTI 7362589).", "The isomer shift is against CaSnO₃ or SnO₂, from the density at the nucleus by a straight line that is fitted to the measured shifts of 27 sites. How well it ranks similar crystals hasn't been tested.", "Spin–orbit coupling is left out, which can move the gradients at and beside Tl, Pu and Sn. In our tests it moved some heavy elements' by next to nothing, and Bi's in Bi₂Se₃ by over half.", "The gradients are those of the magnetic state, whose order, uneven filling of the orbitals or slight distortion can give a site a gradient or an asymmetry that the structure's symmetry forbids.", "The remaining notes are on the crystal's structure and ground state.", "A partly filled 5f shell has several states in r²SCAN, and a calculation can end in one that is up to 0.1 eV per atom above the lowest, with another gap and another ranking of the magnetic orders.", "r²SCAN puts the filled 5f levels of plutonium too high and the empty ones too low, which can close a gap.", "r²SCAN+rVV10 can give a metal moments that are too large, or that the real one lacks, and can choose the wrong order."], "caution": "The crystal's structure or ground state is in some doubt; see the notes after the results.", "structure": {"cell": {"a": 7.138, "b": 4.053, "c": 7.618, "beta": 107.59}, "sites": [["Tl", "1a", 0, 0, 0], ["Tl", "1e", 0.5, 0.5, 0], ["Pu", "1f", 0, 0.5, 0.5], ["Sn", "1g", 0.5, 0, 0.5], ["S", "2m", 0.2264, 0, 0.6998], ["S", "2n", 0.2523, 0.5, 0.2978]], "relaxed_in": "r²SCAN+rVV10", "starting_structure": "a calculated one from the Alexandria database"}, "values": {"sites": {"Sn": {"isomer_shift_mm_per_s": 3.5, "quadrupole_splitting_mm_per_s": 0.11, "Vzz_1e21_V_per_m2": -1.22, "asymmetry": 0.69, "Vzz_axis": "along b", "contact_hyperfine_field_T": null}}}, "ground_state": {"method": "r²SCAN+rVV10", "program": "dft", "energy_above_hull_meV_per_atom": 44, "magnetic_order": "antiferromagnetic"}, "notes_on_the_results": {"notes": ["At Sn the calculation gives a contact hyperfine field of zero.", "By Löwdin's projections, Sn's valence shell holds 1.78 s and 1.64 p electrons, of which the p orbital along the axis of Vzz holds 0.56 electrons, and the two across it 0.54 each on average. These counts move charge from anions to cations, so they compare only between sites with like neighbours, and to about 0.03 electron. In our tests an imbalance of under 0.2 electron followed the gradient poorly. In a few test crystals an s electron was worth about +3.6 mm/s of shift, and a p electron −0.4.", "The remaining notes are on the crystal's structure and ground state.", "The ground state's moments on plutonium are the spins alone, without the orbital moments that spin–orbit coupling brings. The real moments on plutonium, and their order, may be quite different, or they may vanish.", "Against the structure on which the magnetic orders were first compared, the lowest one's relaxation strains the crystal by up to 1.7% and shifts atoms by up to 0.06 Å.", "Spin–orbit coupling takes the ground state's density of states at the Fermi level from 0.23 to 0.28 per eV per atom."]}, "run_times": {"this_property": ["r²SCAN+rVV10 single point with electric field gradients, 2 runs (16 atoms, spin-polarised): 1.9 min (216 k-points) and 3.0 min (448 k-points) on 16 vCPUs (Intel Xeon).", "r²SCAN+rVV10 single point (16 atoms, 320 k-points, spin-polarised): 99 s on 16 vCPUs (Intel Xeon).", "Together these used 1.7 vCPU-hours."]}}